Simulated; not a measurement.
{"formula": "BaMg(CO3)2", "space_group": "R-3c", "property": "point defect", "of": {"defect": "Li on Mg's site"}, "method": {"name": "HSE06 supercell at one k-point, with the atoms held where r²SCAN left them after a search in PBEsol, and corrected for its size", "program": "VASP 6.6.1, with our DFT code for the band gap and the permittivities, and pydefect 0.10.1 for the correction", "known_error": "Only two deep acceptors' levels were checked, which were 0.06 and 0.13 eV deeper than measured; it binds localised holes less deeply than our study in r²SCAN, by up to 2 eV in the widest gaps."}, "notes": ["Charges from +1 to −1 were calculated, in a supercell of 80 atoms whose images lie 10.0 Å apart. There, at one mean-value k-point, away from Γ, VASP relaxed eight defect structures with PBEsol, and then, with r²SCAN, the best at each charge that the defect held. A relaxation stops, often at its first step in the second functional, once it is predicted to gain under 4 meV more in the first or 8 meV in the second, and that gain is counted. One that runs out of steps may have up to 50 meV left. The size correction (after Kumagai and Oba) uses a static permittivity of 8.6 to 13.8 by axis.", "Only the nearest neighbours are listed, so longer bonds may be left out.", "The remaining notes are on the crystal's structure and ground state.", "The gap in r²SCAN is typically 20 to 30% too narrow, by our tests."], "caution": "Some of these results are doubtful; see the notes after them.", "values": {"host_band_gap_eV": 6.28, "stable_charges": [0, -1], "further_charges_may_be_stable": true, "transition_levels": [{"charges": "0/-1", "above_valence_band_eV": null, "below_conduction_band_eV": null}]}, "structure": {"cell": {"a": 5.025, "c": 33.491}, "sites": [["Ba", "6a", 0, 0, 0.25], ["Mg", "6b", 0, 0, 0], ["C", "12c", 0, 0, 0.1306], ["O", "36f", 0.0418, 0.482, 0.2962]], "relaxed_in": "r²SCAN", "starting_structure": "a calculated one from the Materials Project"}, "ground_state": {"method": "r²SCAN", "program": "our DFT code", "energy_above_hull_meV_per_atom": 1, "magnetic_order": "none"}, "notes_on_the_results": {"notes": ["VASP then ran HSE06 on three of the defect's structures and on the perfect cell, with the atoms held. Those are the states that were stable in r²SCAN or might become so, and the hybrid hasn't tested any other charge. The valence-band top is the perfect cell's highest level, moved by r²SCAN's step from its k-point to the true top, and the gap of 6.3 eV is HSE06's by our DFT code.", "As the Fermi level rises through the gap, the defect's charge goes from 0 to −1. (0/−1) isn't settled: at a charge of 0, the study in r²SCAN, with self-interaction taken out, traps its hole, and the hybrid binds it less than that study does, and by under 0.6 eV if at all, on a structure from that study. It isn't known whether the defect can turn positive.", "Counting from the valence-band top, the study from r²SCAN's energies, in the same gap, has (0/−1) at 1.32 eV. That study's energy at a charge of 0 isn't plain r²SCAN's, whose self-interaction tends to spread a carrier. The trapped hole's energy is taken from its orbital, as calculated in the same structure without that carrier.", "At a charge of −1, it has 6 O at 2.11 Å, where Mg had 6 O at 2.06 Å.", "With self-interaction taken out, the study in r²SCAN traps a hole 1.32 eV from the valence-band top, at a charge of 0. Methods can differ by half an eV or more on such a carrier, even on one structure.", "These further numbers aren't settled. A state at a charge of 0 isn't counted, since a carrier is bound less than in r²SCAN with its self-interaction taken out. If it is counted, then by HSE06's own states, at 0 and −1, (0/−1) lies 0.32 eV above the valence-band top.", "No starting structure put a second hole into the first one's distortion, so a state with two may lie lower than any here, which would deepen its level or add one.", "HSE06 often makes so wide a gap too narrow, by a few tenths of an eV or, in the widest, by over 2 eV, so levels may lie further from one edge or both than is given, and one just inside the true gap may be missed."]}, "run_times": {"this_property": ["Our DFT code, r²SCAN single point (20 atoms, 49 k-points): 8 s on 4 vCPUs (AMD EPYC).", "Our DFT code, HSE06 single point (20 atoms, 25 k-points): 23 s on 16 vCPUs (AMD EPYC).", "Our DFT code, r²SCAN single point with band energies (20 atoms, 100 k-points, bands at 4 k-points): 11 s on 4 vCPUs (AMD EPYC).", "Our DFT code, r²SCAN DFPT Γ-point phonons, permittivity and Born charges with their ground state (20 atoms, 49 k-points, further k-points of its own for the field's response): 29 s on 16 vCPUs (AMD EPYC).", "pydefect, finite-size charge corrections, 13 runs: 2 to 3 s each on 4 vCPUs, summing to 28 s.", "Its runs, timed or not, include those on the perfect crystal, and the semilocal search for the defect's structures."]}}